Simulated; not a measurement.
{"formula": "Ag8SiTe6", "space_group": "Pmn2_1", "property": "band gap", "method": {"name": "HSE06, without phonons or spin–orbit coupling, but for the values that name the coupling", "program": "dft", "known_error": "In our tests on 80 compounds of Cu or Ag, HSE06 missed the measured gap by 0.35 eV on average, and was usually too narrow."}, "notes": ["The change that spin–orbit coupling makes to the gap is from HSE06 made self-consistent with it.", "HSE06's band edges weren't searched for again with the coupling, so its gap with that may really be narrower."], "caution": "The crystal's structure or ground state is in some doubt; see the notes after the results.", "structure": {"cell": {"a": 8.19, "b": 8.091, "c": 11.603}, "sites": [["Ag", "2a", 0, 0.0925, 0], ["Ag", "2a", 0, 0.2219, 0.4176], ["Ag", "4b", 0.1805, 0.6509, 0.1275], ["Ag", "4b", 0.1878, 0.0189, 0.2126], ["Ag", "4b", 0.2118, 0.6033, 0.8014], ["Si", "2a", 0, 0.7467, 0.4736], ["Te", "2a", 0, -0.0031, 0.5978], ["Te", "2a", 0, 0.308, 0.1865], ["Te", "2a", 0, 0.4904, 0.5931], ["Te", "2a", 0, 0.7663, 0.9461], ["Te", "4b", 0.2447, 0.2508, 0.8559]], "relaxed_in": "r²SCAN+rVV10", "starting_structure": "a calculated one from the Alexandria database"}, "values": {"band_gap_eV": 1.19, "gap_type": "direct", "valence_top_at": "Γ", "conduction_bottom_at": "Γ", "least_direct_gap_eV": 1.19, "band_gap_with_spin_orbit_eV": 1.01, "least_direct_gap_with_spin_orbit_eV": 1.01}, "ground_state": {"method": "r²SCAN+rVV10", "program": "dft", "energy_above_hull_meV_per_atom": 0, "band_gap_eV": 0.79, "band_gap_with_spin_orbit_eV": 0.66, "magnetic_order": "none"}, "notes_on_the_results": {"notes": ["The remaining notes are on the crystal's structure and ground state.", "Learned potentials relaxed some other structures of this formula and put them higher, and DFT didn't calculate them, so one may still be lower.", "The ground state's band edges weren't searched for again with spin–orbit coupling, so its gap with that may be too wide."]}, "run_times": {"this_property": ["HSE06 single point with band energies (30 atoms, 18 k-points, bands at 8 k-points): 3.9 min on 32 vCPUs (Intel Xeon).", "HSE06 single point with band energies (30 atoms, 4 k-points, bands at 1 k-point): 36 s on 16 vCPUs (Intel Xeon).", "HSE06 single point (30 atoms, 18 k-points): 2.3 min on 32 vCPUs (Intel Xeon).", "HSE06+SOC single point with band energies (30 atoms, 4 k-points, bands at 1 k-point): 4.3 min on 32 vCPUs (Intel Xeon).", "Together these used 5.7 vCPU-hours."]}}